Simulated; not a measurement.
{"formula": "MgGeO3", "space_group": "Pmma", "property": "effective masses", "method": {"name": "r²SCAN without spin–orbit coupling or phonons, as the bare bands' conductivity masses, averaged over each edge's carriers at 300 K", "program": "The DFT code and BoltzTraP2 26.3.1", "known_error": "In our tests against HSE06 with spin–orbit coupling, r²SCAN's mean masses were 8% off for the electrons of 12 semiconductors and 13% off for the holes of nine, which were mostly too light."}, "notes": ["A carrier's mass is the harmonic mean over directions.", "The distance to the next band is the least at one k-point, among the states within 0.1 eV of the edge.", "Coordinates of k are in the reciprocal axes of the conventional cell.", "The remaining notes are on the crystal's structure and ground state.", "The gap in r²SCAN is typically 20 to 30% too narrow, by our tests."], "caution": "The crystal's structure or ground state is in some doubt; see the notes after the results.", "values": {"electron_mass_mₑ": 0.36, "electron_masses_by_direction_mₑ": {"along b": 0.31, "along c": 0.38, "along a": 0.41}, "electron_density_of_states_mass_mₑ": 0.36, "effective_density_of_conduction_states_at_300_K_per_cm3": 5.4e+18, "conduction_bottom_at": "Γ", "distance_to_the_next_conduction_band_eV": 1.48, "hole_mass_mₑ": 2.5, "hole_masses_by_direction_mₑ": {"along a": 1.6, "along c": 2.4, "along b": 7.4}, "hole_density_of_states_mass_mₑ": 3.0, "effective_density_of_valence_states_at_300_K_per_cm3": 1.3e+20, "valence_top_at": "zone-boundary point k = (0, 0.5, 0.5)", "distance_to_the_next_valence_band_eV": 0.61}, "structure": {"cell": {"a": 8.164, "b": 2.983, "c": 4.701}, "sites": [["Mg", "2a", 0, 0, 0], ["Ge", "2f", 0.25, 0.5, 0.4588], ["O", "2e", 0.25, 0, 0.6823], ["O", "4j", 0.0823, 0.5, 0.2365]], "relaxed_in": "r²SCAN", "starting_structure": "a calculated one from the Open Quantum Materials Database"}, "ground_state": {"method": "r²SCAN", "program": "dft", "energy_above_hull_meV_per_atom": 81, "magnetic_order": "none"}, "notes_on_the_results": {"notes": ["The remaining notes are on the crystal's structure and ground state.", "The crystal lies 81 meV per atom above another structure of this formula, a measured one (COD 9000963) in space group C2/c."]}, "run_times": {"this_property": ["r²SCAN single point with band energies, 2 runs (10 atoms, 80 k-points): 9 s (bands at 90 k-points) and 9 s (bands at 124 k-points) on 4 vCPUs (AMD EPYC).", "r²SCAN single point with band energies, 4 runs (10 atoms, 80 k-points): from 5 s (bands at 253 k-points) to 8 s (bands at 320 k-points) on 16 vCPUs (AMD EPYC), summing to 26 s.", "BoltzTraP2, band interpolation and Boltzmann transport (10 atoms, 3 bands, 713 irreducible k-points): 32 s on 4 vCPUs (AMD EPYC).", "Together these used 10 vCPU-minutes."]}}